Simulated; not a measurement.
{"formula": "Ca2Ir4ZnAs3", "space_group": "P-4m2", "property": "orbital make-up of the electronic states", "method": {"name": "r²SCAN, with Löwdin's projections of the states", "program": "our DFT code", "known_error": "In our tests on 61 crystals, our DFT code and VASP agreed within 0.05 eV on a centre and 1 point on a share nine times in ten, but another choice of orbitals often changes a share by 10 to 60% of itself, and typically moves a centre by 0.1 eV, or by 0.3 for an early metal's d and 0.7 for a metal's p."}, "notes": ["Our DFT code projects the states on free atoms' orbitals, made orthogonal by Löwdin's method, and our own script averages over energy, so counts and shares are approximate.", "A shell's centre is the mean energy of the middle 80% of its filled states, over all its element's atoms, and its marks are the means around their 10% and 90% points. Its count includes its share of the bonds, so a formally empty shell has one too.", "In our tests against measurement (in arXiv:1505.05245 and arXiv:2007.11150), r²SCAN put the d states of Zn and Cd 1.6 to 3.2 eV too high.", "Energies are from the Fermi level, and states are counted down to −12 eV, or −17 for Zn 3d, As 4s and As 4p. A shell may have gaps between its marks, so its centre is a mean and needn't be a level. Weight in a distant band can pull a mark far out, and the centre too.", "Densities of states are of both spins, and are converged to about 5%, except beside narrow peaks and in dips. Those at the Fermi level are averaged over about 0.1 eV, so beside a steep edge they take in its tail.", "The rest of the states lies in shells that aren't named, such as most elements' outer s, or in no orbital, as between the atoms. Most metals' empty p shells aren't projected on, so their neighbours' counts and shares take in part of that weight.", "The empty d shell of Ca is projected on for the shares, and not for the counts.", "The d shell of Ca is wide enough to take in part of the neighbours' states, so its weight at the Fermi level can be too high.", "These states are calculated without spin–orbit coupling, which would split Ir 5d."], "values": {"filled_shells": {"Ir 5d": {"electrons_per_atom": 8.2, "centre_eV": -3.05, "lower_mark_eV": -5.7, "upper_mark_eV": -1.2}, "Zn 3d": {"electrons_per_atom": 10.0, "centre_eV": -7.52, "lower_mark_eV": -7.7, "upper_mark_eV": -6.7}, "As 4s": {"electrons_per_atom": 1.6, "centre_eV": -12.49, "lower_mark_eV": -13.3, "upper_mark_eV": -6.8}, "As 4p": {"electrons_per_atom": 3.7, "centre_eV": -5.02, "lower_mark_eV": -7.1, "upper_mark_eV": -1.2}}, "states_at_the_fermi_level_per_eV_per_atom": 0.46, "mean_states_per_eV_per_atom_in_ranges_from_the_fermi_level": {"−1.5 to 0 eV": 0.46, "−0.3 to 0 eV": 0.53, "0 to 0.3 eV": 0.3, "0 to 1.5 eV": 0.45}, "shares_at_the_fermi_level_percent": {"Ir 5d": 44, "As 4p": 28, "Ca 3d": 15, "As 4s": 1, "the rest": 11}, "states_at_the_fermi_level_per_eV_per_atom_of_its_element": {"Ca 3d": 0.35, "Ir 5d": 0.51, "Zn 3d": 0.015, "As 4s": 0.021, "As 4p": 0.43}}, "structure": {"cell": {"a": 4.156, "c": 10.247}, "sites": [["Ca", "2g", 0, 0.5, 0.2547], ["Ir", "1a", 0, 0, 0], ["Ir", "1b", 0.5, 0.5, 0], ["Ir", "2g", 0, 0.5, 0.6331], ["Zn", "1c", 0.5, 0.5, 0.5], ["As", "1d", 0, 0, 0.5], ["As", "2g", 0, 0.5, 0.8637]], "relaxed_in": "r²SCAN", "starting_structure": "a calculated one from the Alexandria database"}, "ground_state": {"method": "r²SCAN", "program": "our DFT code", "energy_above_hull_meV_per_atom": 33, "magnetic_order": "none"}, "notes_on_the_results": {"notes": ["Within 1.5 eV of the Fermi level the density of states, per eV and atom and averaged over about 0.1 eV, is highest (0.82) at +0.95 eV. It stays above half of that from +0.63 to +1.28 eV. Within 1.5 eV of the Fermi level it is lowest (0.28) at +0.25 eV."]}, "run_times": {"this_property": ["Our DFT code, r²SCAN single point with density of states, 2 runs (10 atoms, 324 k-points, 1,792-point k-mesh for the density of states): 34 to 35 s each on 16 vCPUs (AMD EPYC).", "Of these, the runs added for the analysis of the shells (methods run: r²SCAN) used 9.1 vCPU-minutes.", "Of these, the runs added for the analysis of the Fermi level (methods run: r²SCAN) used 9.3 vCPU-minutes.", "A calculation may also rest on runs that weren't added for it."]}}